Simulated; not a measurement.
{"formula": "Ga4SnS7", "space_group": "Pc", "property": "an insulator's gap by self-consistent GW, with excitons in the screening", "method": {"name": "QSGW with the vertex, starting from the crystal as relaxed in r²SCAN", "program": "VASP 6.6.1; our DFT code", "as_run": ["QSGW with the vertex, by VASP on top of our DFT code's G₀W₀, on the structure that r²SCAN relaxed in our DFT code, without spin–orbit coupling or phonons. Starting from HSE06, the levels and orbitals are iterated in both G and the screening, first plainly and then with the attraction between electrons and holes in the screening."], "by_quantity": ["band gap, least direct gap: QSGW with the vertex"], "in_general": "Quasiparticle self-consistent GW, with a vertex that adds the attraction between electrons and holes to its screening, and so removes most of plain QSGW's excess. A like method missed measured gaps by 0.3 eV on average over 101 crystals (Großmann and colleagues, 2025). Spin–orbit coupling and phonons, which both narrow gaps, are left out. Our DFT code calculates the first step and VASP the further cycles. Our own scripts extrapolate the first step in plane waves and k-points, add the cycles' change, corrected for their coarse mesh, and interpolate onto denser bands.", "caveats": ["The vertex's step is from 2 k-points, with 108 filled bands and 46 empty ones. The numerical error is about ±0.33 eV, its largest part from the vertex's bands and cycles."]}, "notes": ["QSGW with the vertex, by VASP on top of our DFT code's G₀W₀, on the structure that r²SCAN relaxed in our DFT code, without spin–orbit coupling or phonons. Starting from HSE06, the levels and orbitals are iterated in both G and the screening, first plainly and then with the attraction between electrons and holes in the screening.", "The attraction between electrons and holes makes the electrons screen more strongly, and that is what narrows the gap."], "values": {"band_gap_by_QSGW_with_the_vertex_in_eV": 3.96, "least_direct_gap_by_QSGW_with_the_vertex_in_eV": 4.18}, "structure": {"cell": {"a": 7.31, "b": 6.42, "c": 12.515, "beta": 106.36}, "sites": [["Ga", "2a", 0, 0.0605, 0], ["Ga", "2a", 0.2491, 0.4251, 0.508], ["Ga", "2a", 0.3703, 0.2469, 0.2424], ["Ga", "2a", 0.5044, 0.0726, 0.0022], ["Sn", "2a", 0.8489, 0.3677, 0.1984], ["S", "2a", 0.0916, 0.0642, 0.1915], ["S", "2a", 0.2163, 0.2435, 0.9294], ["S", "2a", 0.3629, 0.4198, 0.6924], ["S", "2a", 0.4771, 0.2628, 0.4367], ["S", "2a", 0.6029, 0.0608, 0.1935], ["S", "2a", 0.7325, 0.2586, 0.9565], ["S", "2a", 0.9626, 0.2702, 0.4358]], "relaxed_in": "r²SCAN", "starting_structure": "a measured one from the Crystallography Open Database"}, "notes_on_the_results": {"notes": ["Band gap by QSGW with the vertex: 3.96 eV, indirect, from the zone-boundary point k = (0.5, 0, 0) to Γ. The least direct gap is 4.18 eV, at Γ. Here k is in the reciprocal axes of the conventional cell.", "Between the two edge states HSE06 gives a gap of 3.25 eV, one step of GW from it gives 3.97, QSGW gives 4.22 and QSGW with the vertex gives 3.96.", "Spin–orbit coupling changes r²SCAN's gap by under 0.02 eV, which isn't included."], "on_the_method": {"uncertainty_of_the_calculation": {"band gap": "0.33 eV"}}}, "run_times": {"this_calculation": ["Our DFT code, G₀W₀@HSE06 quasiparticle energies with their ground state (24 atoms, 4 k-points, 1,388 bands, 100 eV screening cutoff): 40 s on 16 vCPUs (AMD EPYC).", "Our DFT code, G₀W₀@HSE06 quasiparticle energies with their ground state (24 atoms, 12 k-points, 1,388 bands, 100 eV screening cutoff): 97 s on 60 vCPUs (AMD EPYC).", "Our DFT code, G₀W₀@r²SCAN quasiparticle energies with their ground state, 2 runs (24 atoms, 2 k-points): 30 s (1,388 bands, 100 eV screening cutoff) and 73 s (1,525 bands, 105 eV screening cutoff) on 4 vCPUs (AMD EPYC).", "Our DFT code, G₀W₀@r²SCAN quasiparticle energies with their ground state (24 atoms, 2 k-points, 2,860 bands, 165 eV screening cutoff): 53 s on 16 vCPUs (AMD EPYC).", "Our DFT code, G₀W₀@r²SCAN quasiparticle energies with their ground state (24 atoms, 2 k-points, 5,512 bands, 260 eV screening cutoff): 77 s on 60 vCPUs (AMD EPYC).", "Our DFT code, r²SCAN single point with band energies (24 atoms, 24 k-points, bands at 4 k-points): 16 s on 4 vCPUs (AMD EPYC).", "Our DFT code, r²SCAN+SOC single point with band energies (24 atoms, 24 k-points, with a search for the band edges over many further k-points): 36 s on 16 vCPUs (AMD EPYC)."]}}